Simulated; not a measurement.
{"material": "Fddd TiSi₂(010) on P6₂22 TaGe₂(0001)", "family": "joints between two conductors", "design": {"substrate": "TaGe2", "film": "TiSi2", "fit": 1}, "method": "One abrupt interface between two stoichiometric slabs in vacuum, at 0 K, with the film strained to the substrate. Indices are on the axes of each space group's standard setting. Each crystal was relaxed beforehand in r²SCAN+rVV10 in VASP. The learned potential PET-MAD ranked its faces and endings, and with D3 chose the arrangement, and but for magnetic metals and some other magnets set the film's thinning and inner displacements and each slab's far face, which DFT holds as they are. r²SCAN+rVV10 in our DFT code (PAW, 480 eV, dipole correction) relaxed up to 6 Å on each side of the interface, and the same atoms of each slab alone, for up to three pairs of endings. The values are those of the pair with the highest work of separation less the cost of its two cuts, which is the potential's less what the bare slabs gain in DFT.", "check_against_measurements": {"summary": "The works were compared with published values for 30 pairs. The 6 pairs of solid elements, whose values rest on estimated surface energies, were 0.27 J/m² off (root mean square), but the 24 of a metal on a carbide, nitride or boride, mostly measured as liquid drops and then raised by 28% (the median by which the solid metals' calculated surface energies exceed their liquids' measured surface tensions), were 1.3 J/m² too high on average, and their differences hardly beat predicting none (1.15 against 1.26 J/m²). The work functions of 41 faces, nearly all of elements, were 0.31 eV off, and 0.11 eV too low on average. Works between other compounds, and the distance, are unchecked. About a fifth of the library was added after this comparison: most of its magnets, ordered alloys and semimetals, every crystal of over 24 atoms, and those with Pr, Nd or a noble gas.", "properties": {"work of separation": {"bar": "missed, with an error in a change of 1.18 J/m², against a bar of 0.45 and 1.44 for predicting no change", "least_change_taken_as_resolved": "1.45 J/m²"}, "contact potential": {"bar": "missed, with an error in a change of 0.41 eV, against a bar of 0.30 and 0.82 for predicting no change", "least_change_taken_as_resolved": "0.45 eV"}}}, "warnings": ["Nothing tests how far the two crystals would react in time, or whether this interface could be grown. Other faces, endings or oxygen contents can give very different values."], "substrate": {"formula": "TaGe2", "space_group": "P6_222", "lattice_lengths_A": [4.948, 4.948, 6.731], "face": "(0001)", "cells_in_the_ending": 1, "outer_planes_before_relaxing": "TaGe₂, TaGe₂ at 2.2 Å", "on_the_relaxed_bare_face": "each element's outermost atom lies at a depth of 0.0 Å for Ge and 0.4 Å for Ta", "bare_work_function_eV": 4.52}, "film": {"formula": "TiSi2", "space_group": "Fddd", "lattice_lengths_A": [4.777, 8.226, 8.508], "face": "(010)", "cells_in_the_ending": 1, "outer_planes_before_relaxing": "Si, Ti at 0.7 Å, Si at 1.4 Å, Si at 2.1 Å", "on_the_relaxed_bare_face": "each element's outermost atom lies at a depth of 0.0 Å for Si and 0.6 Å for Ti", "note": "The lattice lengths are the unstrained crystal's, and the bare levels the strained film's.", "bare_work_function_eV": 4.61}, "fit": "1 cell of TiSi₂(010) on 1 of TaGe₂(0001), with [10-1] along [11-20], in 21.2 Å² and 36 atoms; the film is strained by +3.6% and +0.7% in the plane and −0.2% along its normal", "values": {"work_of_separation_J_per_m2": 3.58, "shortest_distance_across_A": 2.36, "contact_potential_eV": 0.09}, "standard_errors": {}, "definitions": {"work_of_separation_J_per_m2": "The energy to part the interface into two relaxed slabs, with the film still strained.", "shortest_distance_across_A": "The shortest distance between an atom of the substrate and one of the film.", "contact_potential_eV": "The film's work function less the substrate's, on the bare faces that join."}, "search": ["the learned potential PET-MAD, with D3's dispersion, relaxed 48 placings, and has a work of separation of 3.81 J/m² for this one", "TaGe₂ ends, before relaxing and in one cell of its face, in TaGe₂, TaGe₂ at 2.2 Å", "TiSi₂ ends, before relaxing and in one cell of its face, in Si, Ti at 0.7 Å, Si at 1.4 Å, Si at 2.1 Å"], "other_endings": [], "bonding": "shortest distance across 2.36 Å (Si–Ge, the film's atom first); contacts within 1.17 times their covalent radii and 0.7 Å of both atoms' shortest: Si–Ge 9.4 per nm² at 2.36–2.43 Å, Ti–Ge 9.4 per nm² at 2.58–2.63 Å, Si–Ta 9.4 per nm² at 2.72–2.80 Å", "structure": {"cell_A": [[4.948, 0.0, 0.0], [-2.474, 4.285, 0.0], [0.0, 0.0, 38.4]], "symbols": "Ta Ge Ge Ta Ge Ge Ta Ge Ge Ta Ge Ge Ta Ge Ge Ta Ge Ge Si Ti Si Si Ti Si Si Ti Si Si Ti Si Si Ti Si Si Ti Si", "substrate_atoms": 18, "positions_from_the_learned_potential_A": [[1.24, 2.14, 7.42], [-1.2, 3.58, 7.17], [3.68, 0.72, 7.17], [-1.24, 2.14, 9.51], [1.26, 3.62, 9.5], [1.22, 0.67, 9.5], [0.0, 4.29, 11.73], [2.47, 2.88, 11.73], [0.0, 1.4, 11.73], [1.23, 2.14, 13.99], [-1.27, 3.61, 13.98], [3.72, 0.71, 13.95], [3.71, 2.13, 16.17], [1.22, 3.61, 16.18], [1.19, 0.73, 16.27], [0.01, 4.25, 18.46], [2.54, 2.97, 18.33], [-0.19, 1.49, 18.51], [-1.77, 3.84, 31.23], [1.27, 2.05, 30.64], [3.72, 1.95, 29.86], [0.0, 4.18, 29.51], [2.46, 4.17, 28.68], [1.24, 2.02, 27.92], [3.71, 2.03, 27.35], [-0.01, 4.17, 26.67], [2.47, 4.17, 25.96], [1.23, 2.03, 25.32], [3.71, 2.03, 24.6], [-0.0, 4.17, 23.91], [2.47, 4.17, 23.35], [1.24, 2.03, 22.61], [3.71, 1.99, 21.87], [0.02, 4.07, 21.22], [2.48, 4.19, 20.6], [1.51, 1.89, 20.14]], "relaxed_positions_A": [[1.24, 2.14, 7.42], [-1.2, 3.58, 7.17], [3.68, 0.72, 7.17], [-1.24, 2.14, 9.51], [1.26, 3.62, 9.5], [1.22, 0.67, 9.5], [0.0, 4.29, 11.73], [2.47, 2.88, 11.73], [0.0, 1.4, 11.73], [1.24, 2.14, 14.0], [-1.27, 3.61, 13.98], [3.73, 0.7, 13.96], [3.71, 2.13, 16.19], [1.22, 3.61, 16.2], [1.19, 0.73, 16.28], [0.02, 4.27, 18.47], [2.55, 2.97, 18.38], [-0.17, 1.51, 18.55], [-1.77, 3.83, 31.35], [1.27, 2.04, 30.76], [3.72, 1.94, 29.98], [-0.0, 4.17, 29.63], [2.45, 4.16, 28.8], [1.24, 2.01, 28.04], [3.7, 2.02, 27.47], [-0.01, 4.16, 26.79], [2.46, 4.16, 26.08], [1.23, 2.02, 25.44], [3.7, 2.02, 24.68], [-0.02, 4.16, 24.01], [2.47, 4.16, 23.41], [1.22, 2.01, 22.7], [3.69, 1.98, 21.97], [0.02, 4.04, 21.26], [2.48, 4.21, 20.64], [1.57, 1.86, 20.21]], "largest_force_eV_per_A": 0.021}, "run_times": ["structure search with the learned potential PET-MAD and D3 (36 atoms): 91 s on 16 vCPUs (Intel Xeon).", "r²SCAN+rVV10 relaxation of a slab in our DFT code, 3 runs (18 to 36 atoms): 61 to 90 s each on 16 vCPUs (Intel Xeon).", "r²SCAN+rVV10 single point of a slab in our DFT code, 3 runs (18 to 36 atoms): 19 to 137 s each on 16 vCPUs (Intel Xeon)."]}